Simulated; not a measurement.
{"series": "Trapped holes in amorphous In–Ga–Zn oxides with In:Ga = 5:1", "what_changes": "Zn's share of the cations, and the rate of cooling where the members' names differ in it", "about": "These values are gathered from the members' own records, and the series may have further members that aren't given here. A pair of members is compared in the methods that have both. The methods disagree on it if two put it in opposite orders, each by more than any stated margin, and it's otherwise too close to tell if one is within that margin. Signs are counted likewise. A percentage is null where the mean size is within the margin. Agreement between methods doesn't show that they're right.", "quantities": [{"quantity": "the mean over sites of the level (+2/0) from the conduction edge, in eV", "methods_and_checks": ["Plane-wave PAW DFT in our DFT code, in periodic amorphous cells of about 72 metal atoms that a learned potential quenched and r²SCAN relaxed. r²SCAN found the structures, and the hybrids are single points there. DD-PBE0 has 1/ε∞ of exact exchange, and HISS is a double range-separated hybrid. Each site is an O that was chosen for having the largest share of its cell's highest filled level in r²SCAN. \"HSE06, relaxed\" is no single point, but has each structure converged again in HSE06. At each charge DFT relaxed starting structures about the site. Where a first round of those gave a form of the wanted sort, with an even number of electrons, a learned potential proposed more. The lowest form of that sort was taken, which needn't be the lowest in the cell. Where hops were searched, it then settled, step by step, into any lower minimum that it reaches with its charge kept, either over less than 0.2 eV or, if that minimum is no hop away, by a way no higher than its lowest hop. The film wasn't annealed about it. No atom comes or goes, and charge 0 is the perfect film. At +2 two O are bonded, as a peroxide. The first starts lay within about 3.5 Å of the chosen O, and were followed wherever they relaxed to. At +1 one hole is trapped, within 4.2 Å of the chosen O, and may lie on other atoms. A single hole counts as trapped if two atoms have at least 0.45 of its spin in r²SCAN, by Hirshfeld's moments. r²SCAN tends to spread a hole, and to distort the film too little about it. It may find none where a hybrid would, and the hybrids' single points may bind one too weakly. That, or a missed form, would make the correlation energy U too low. So a hole was also relaxed in HSE06 directly, with the metals pushed back from one O near the defect, and the spin set there. It began from r²SCAN's lowest minimum, or from the form with no hole, and r²SCAN's starts may include its result. In \"HSE06, relaxed\", levels and comparisons between sites take the lower of the two forms, unless that hole went over 4.2 Å away. Where it's over 0.1 eV the lower, those comparisons leave out the other methods' values that involve this charge, as a film's means always do. They leave out those values in every method where HSE06's hole didn't stay at the defect, and r²SCAN's lies over 0.2 eV above one that spread or went elsewhere. A formation energy has the Fermi level at the same method's conduction edge and has Kumagai and Oba's correction for a charge's images. A level (q/q′) is the Fermi level at which those charges' lowest forms tie. Unless they say otherwise, levels are counted from the same method's conduction edge in the perfect cell, with its atoms at rest, so a positive one is in the band. The valence edge is that cell's highest filled level, and a level under it means that the holes would rather be in the band. Two charges' forms may lie at different places, and what is calculated from both then includes the energy of that move. A site that has no such form, as one that traps nothing, has no value. Two sites that lead to one form count once. The methods share their sites, so they can agree on a difference that is only the sites' scatter. At 30 sites of ten such defects in three compositions, r²SCAN's search was repeated with up to twice the starts and other random shakes. Of their 55 forms, 51 kept their energy within 0.05 eV. The other four differed by 0.3 to 0.5 eV (20 to 35% of r²SCAN's mean gap), two each way, so a search can miss a lower form. In cells four times as large, relaxed again in r²SCAN at the lower cutoff and with no new search, 55 formation energies moved by 0.13 eV, and 39 levels by 0.12 (root mean squares; both about 9% of that gap). Those of charged added O, of two holes and of two trapped electrons moved by up to 0.5. One lone hole spread further there. At the same structures, 16 r²SCAN levels differed in VASP by 0.04 eV, and 47 formation energies by 0.08 (root mean squares; 3 and 6% of that gap). From each method's conduction edge, 27 two-electron levels of added O, and of N, F or Cl in an O's place, lay on average 0.60 eV higher in r²SCAN than in the RPA with G₀W₀'s edge, and 0.42 higher in HSE06 (20 and 14% of G₀W₀'s gap). DD-PBE0's and HISS's differed from the RPA's by 2 and 4% of it (root mean squares). No energy or level of this defect in an amorphous film was compared with a measurement, so those and their trends with composition are unchecked. We found no sound measured energy of a peroxide of In, Ga or Zn. In crystals, the enthalpies of making Li₂O₂, SrO₂ and BaO₂ from their metals' oxides and O₂ were compared with measured ones, at 298 K and with r²SCAN's harmonic modes. HSE06's were too high by 0.29 eV for each added O (a root mean square; 49% of their size), which misses our bar of 0.2 eV, DD-PBE0's by 49%, HISS's by 41% and r²SCAN's by 27%. HSE06's changes between metals were off by 17% of the measured changes, within our bar of 50%. In crystalline β-Ga₂O₃ a spin resonance is put down to a hole that traps itself on one O, though that is disputed. r²SCAN's search found none there, which is a miss. HSE06's direct relaxation was added after that, and so doesn't count, but traps one, with its level 0.14 eV (3% of the gap) over the valence edge. HSE06's gap of amorphous InGaZnO₄ is 21% under measured ones, and DD-PBE0's and HISS's are 8 to 9% over."], "members": [{"member": "In:Ga:Zn = 5:1:3, cooled at 10 K/ps", "note": "Over 6 of 6 sites, with a standard error of about 0.05.", "r²SCAN": -1.12, "HSE06": -1.25, "DD-PBE0": -1.57, "HISS": -1.69, "HSE06, relaxed": -1.28}, {"member": "In:Ga:Zn = 5:1:6, cooled at 10 K/ps", "note": "Over 7 of 7 sites, with a standard error of about 0.05.", "r²SCAN": -1.26, "HSE06": -1.4, "DD-PBE0": -1.73, "HISS": -1.83, "HSE06, relaxed": -1.43}], "agreement": {"margin": 0.08, "all methods": {"on_each_member's_sign": {"agree": 2, "disagree": 0}, "on_each_pair's_order": {"agree": 1, "disagree": 0}}, "HSE06 against r²SCAN": {"on_each_member's_sign": {"agree": 2, "disagree": 0}, "on_each_pair's_order": {"agree": 1, "disagree": 0}, "mean_difference": -0.135, "mean_absolute_difference_as_percent_of_the_mean_size": 11.3, "mean_absolute_difference_in_changes_between_members_as_percent_of_their_mean_size": 7.1}, "DD-PBE0 against r²SCAN": {"on_each_member's_sign": {"agree": 2, "disagree": 0}, "on_each_pair's_order": {"agree": 1, "disagree": 0}, "mean_difference": -0.46, "mean_absolute_difference_as_percent_of_the_mean_size": 38.7, "mean_absolute_difference_in_changes_between_members_as_percent_of_their_mean_size": 14.3}, "HISS against r²SCAN": {"on_each_member's_sign": {"agree": 2, "disagree": 0}, "on_each_pair's_order": {"agree": 1, "disagree": 0}, "mean_difference": -0.57, "mean_absolute_difference_as_percent_of_the_mean_size": 47.9, "mean_absolute_difference_in_changes_between_members_as_percent_of_their_mean_size": 0.0}, "HSE06, relaxed against r²SCAN": {"on_each_member's_sign": {"agree": 2, "disagree": 0}, "on_each_pair's_order": {"agree": 1, "disagree": 0}, "mean_difference": -0.165, "mean_absolute_difference_as_percent_of_the_mean_size": 13.9, "mean_absolute_difference_in_changes_between_members_as_percent_of_their_mean_size": 7.1}}}, {"quantity": "the mean over sites of the level (+2/+1) from the conduction edge, in eV", "methods_and_checks": ["Plane-wave PAW DFT in our DFT code, in periodic amorphous cells of about 72 metal atoms that a learned potential quenched and r²SCAN relaxed. r²SCAN found the structures, and the hybrids are single points there. DD-PBE0 has 1/ε∞ of exact exchange, and HISS is a double range-separated hybrid. Each site is an O that was chosen for having the largest share of its cell's highest filled level in r²SCAN. \"HSE06, relaxed\" is no single point, but has each structure converged again in HSE06. At each charge DFT relaxed starting structures about the site. Where a first round of those gave a form of the wanted sort, with an even number of electrons, a learned potential proposed more. The lowest form of that sort was taken, which needn't be the lowest in the cell. Where hops were searched, it then settled, step by step, into any lower minimum that it reaches with its charge kept, either over less than 0.2 eV or, if that minimum is no hop away, by a way no higher than its lowest hop. The film wasn't annealed about it. No atom comes or goes, and charge 0 is the perfect film. At +2 two O are bonded, as a peroxide. The first starts lay within about 3.5 Å of the chosen O, and were followed wherever they relaxed to. At +1 one hole is trapped, within 4.2 Å of the chosen O, and may lie on other atoms. A single hole counts as trapped if two atoms have at least 0.45 of its spin in r²SCAN, by Hirshfeld's moments. r²SCAN tends to spread a hole, and to distort the film too little about it. It may find none where a hybrid would, and the hybrids' single points may bind one too weakly. That, or a missed form, would make the correlation energy U too low. So a hole was also relaxed in HSE06 directly, with the metals pushed back from one O near the defect, and the spin set there. It began from r²SCAN's lowest minimum, or from the form with no hole, and r²SCAN's starts may include its result. In \"HSE06, relaxed\", levels and comparisons between sites take the lower of the two forms, unless that hole went over 4.2 Å away. Where it's over 0.1 eV the lower, those comparisons leave out the other methods' values that involve this charge, as a film's means always do. They leave out those values in every method where HSE06's hole didn't stay at the defect, and r²SCAN's lies over 0.2 eV above one that spread or went elsewhere. A formation energy has the Fermi level at the same method's conduction edge and has Kumagai and Oba's correction for a charge's images. A level (q/q′) is the Fermi level at which those charges' lowest forms tie. Unless they say otherwise, levels are counted from the same method's conduction edge in the perfect cell, with its atoms at rest, so a positive one is in the band. The valence edge is that cell's highest filled level, and a level under it means that the holes would rather be in the band. Two charges' forms may lie at different places, and what is calculated from both then includes the energy of that move. A site that has no such form, as one that traps nothing, has no value. Two sites that lead to one form count once. The methods share their sites, so they can agree on a difference that is only the sites' scatter. At 30 sites of ten such defects in three compositions, r²SCAN's search was repeated with up to twice the starts and other random shakes. Of their 55 forms, 51 kept their energy within 0.05 eV. The other four differed by 0.3 to 0.5 eV (20 to 35% of r²SCAN's mean gap), two each way, so a search can miss a lower form. In cells four times as large, relaxed again in r²SCAN at the lower cutoff and with no new search, 55 formation energies moved by 0.13 eV, and 39 levels by 0.12 (root mean squares; both about 9% of that gap). Those of charged added O, of two holes and of two trapped electrons moved by up to 0.5. One lone hole spread further there. At the same structures, 16 r²SCAN levels differed in VASP by 0.04 eV, and 47 formation energies by 0.08 (root mean squares; 3 and 6% of that gap). From each method's conduction edge, 27 two-electron levels of added O, and of N, F or Cl in an O's place, lay on average 0.60 eV higher in r²SCAN than in the RPA with G₀W₀'s edge, and 0.42 higher in HSE06 (20 and 14% of G₀W₀'s gap). DD-PBE0's and HISS's differed from the RPA's by 2 and 4% of it (root mean squares). No energy or level of this defect in an amorphous film was compared with a measurement, so those and their trends with composition are unchecked. We found no sound measured energy of a peroxide of In, Ga or Zn. In crystals, the enthalpies of making Li₂O₂, SrO₂ and BaO₂ from their metals' oxides and O₂ were compared with measured ones, at 298 K and with r²SCAN's harmonic modes. HSE06's were too high by 0.29 eV for each added O (a root mean square; 49% of their size), which misses our bar of 0.2 eV, DD-PBE0's by 49%, HISS's by 41% and r²SCAN's by 27%. HSE06's changes between metals were off by 17% of the measured changes, within our bar of 50%. In crystalline β-Ga₂O₃ a spin resonance is put down to a hole that traps itself on one O, though that is disputed. r²SCAN's search found none there, which is a miss. HSE06's direct relaxation was added after that, and so doesn't count, but traps one, with its level 0.14 eV (3% of the gap) over the valence edge. HSE06's gap of amorphous InGaZnO₄ is 21% under measured ones, and DD-PBE0's and HISS's are 8 to 9% over."], "members": [{"member": "In:Ga:Zn = 5:1:3, cooled at 10 K/ps", "note": "Over 6 of 6 sites, with a standard error of about 0.07.", "HSE06, relaxed": -1.02}, {"member": "In:Ga:Zn = 5:1:6, cooled at 10 K/ps", "note": "Over 7 of 7 sites, with a standard error of about 0.06.", "HSE06, relaxed": -0.99}]}, {"quantity": "the mean over sites of the level (+1/0) from the conduction edge, in eV", "methods_and_checks": ["Plane-wave PAW DFT in our DFT code, in periodic amorphous cells of about 72 metal atoms that a learned potential quenched and r²SCAN relaxed. r²SCAN found the structures, and the hybrids are single points there. DD-PBE0 has 1/ε∞ of exact exchange, and HISS is a double range-separated hybrid. Each site is an O that was chosen for having the largest share of its cell's highest filled level in r²SCAN. \"HSE06, relaxed\" is no single point, but has each structure converged again in HSE06. At each charge DFT relaxed starting structures about the site. Where a first round of those gave a form of the wanted sort, with an even number of electrons, a learned potential proposed more. The lowest form of that sort was taken, which needn't be the lowest in the cell. Where hops were searched, it then settled, step by step, into any lower minimum that it reaches with its charge kept, either over less than 0.2 eV or, if that minimum is no hop away, by a way no higher than its lowest hop. The film wasn't annealed about it. No atom comes or goes, and charge 0 is the perfect film. At +2 two O are bonded, as a peroxide. The first starts lay within about 3.5 Å of the chosen O, and were followed wherever they relaxed to. At +1 one hole is trapped, within 4.2 Å of the chosen O, and may lie on other atoms. A single hole counts as trapped if two atoms have at least 0.45 of its spin in r²SCAN, by Hirshfeld's moments. r²SCAN tends to spread a hole, and to distort the film too little about it. It may find none where a hybrid would, and the hybrids' single points may bind one too weakly. That, or a missed form, would make the correlation energy U too low. So a hole was also relaxed in HSE06 directly, with the metals pushed back from one O near the defect, and the spin set there. It began from r²SCAN's lowest minimum, or from the form with no hole, and r²SCAN's starts may include its result. In \"HSE06, relaxed\", levels and comparisons between sites take the lower of the two forms, unless that hole went over 4.2 Å away. Where it's over 0.1 eV the lower, those comparisons leave out the other methods' values that involve this charge, as a film's means always do. They leave out those values in every method where HSE06's hole didn't stay at the defect, and r²SCAN's lies over 0.2 eV above one that spread or went elsewhere. A formation energy has the Fermi level at the same method's conduction edge and has Kumagai and Oba's correction for a charge's images. A level (q/q′) is the Fermi level at which those charges' lowest forms tie. Unless they say otherwise, levels are counted from the same method's conduction edge in the perfect cell, with its atoms at rest, so a positive one is in the band. The valence edge is that cell's highest filled level, and a level under it means that the holes would rather be in the band. Two charges' forms may lie at different places, and what is calculated from both then includes the energy of that move. A site that has no such form, as one that traps nothing, has no value. Two sites that lead to one form count once. The methods share their sites, so they can agree on a difference that is only the sites' scatter. At 30 sites of ten such defects in three compositions, r²SCAN's search was repeated with up to twice the starts and other random shakes. Of their 55 forms, 51 kept their energy within 0.05 eV. The other four differed by 0.3 to 0.5 eV (20 to 35% of r²SCAN's mean gap), two each way, so a search can miss a lower form. In cells four times as large, relaxed again in r²SCAN at the lower cutoff and with no new search, 55 formation energies moved by 0.13 eV, and 39 levels by 0.12 (root mean squares; both about 9% of that gap). Those of charged added O, of two holes and of two trapped electrons moved by up to 0.5. One lone hole spread further there. At the same structures, 16 r²SCAN levels differed in VASP by 0.04 eV, and 47 formation energies by 0.08 (root mean squares; 3 and 6% of that gap). From each method's conduction edge, 27 two-electron levels of added O, and of N, F or Cl in an O's place, lay on average 0.60 eV higher in r²SCAN than in the RPA with G₀W₀'s edge, and 0.42 higher in HSE06 (20 and 14% of G₀W₀'s gap). DD-PBE0's and HISS's differed from the RPA's by 2 and 4% of it (root mean squares). No energy or level of this defect in an amorphous film was compared with a measurement, so those and their trends with composition are unchecked. We found no sound measured energy of a peroxide of In, Ga or Zn. In crystals, the enthalpies of making Li₂O₂, SrO₂ and BaO₂ from their metals' oxides and O₂ were compared with measured ones, at 298 K and with r²SCAN's harmonic modes. HSE06's were too high by 0.29 eV for each added O (a root mean square; 49% of their size), which misses our bar of 0.2 eV, DD-PBE0's by 49%, HISS's by 41% and r²SCAN's by 27%. HSE06's changes between metals were off by 17% of the measured changes, within our bar of 50%. In crystalline β-Ga₂O₃ a spin resonance is put down to a hole that traps itself on one O, though that is disputed. r²SCAN's search found none there, which is a miss. HSE06's direct relaxation was added after that, and so doesn't count, but traps one, with its level 0.14 eV (3% of the gap) over the valence edge. HSE06's gap of amorphous InGaZnO₄ is 21% under measured ones, and DD-PBE0's and HISS's are 8 to 9% over."], "members": [{"member": "In:Ga:Zn = 5:1:3, cooled at 10 K/ps", "note": "Over 6 of 6 sites, with a standard error of about 0.11.", "HSE06, relaxed": -1.55}, {"member": "In:Ga:Zn = 5:1:6, cooled at 10 K/ps", "note": "Over 7 of 7 sites, with a standard error of about 0.07.", "HSE06, relaxed": -1.86}]}, {"quantity": "the mean over sites of the level (+2/0) over the valence edge, in eV", "methods_and_checks": ["Plane-wave PAW DFT in our DFT code, in periodic amorphous cells of about 72 metal atoms that a learned potential quenched and r²SCAN relaxed. r²SCAN found the structures, and the hybrids are single points there. DD-PBE0 has 1/ε∞ of exact exchange, and HISS is a double range-separated hybrid. Each site is an O that was chosen for having the largest share of its cell's highest filled level in r²SCAN. \"HSE06, relaxed\" is no single point, but has each structure converged again in HSE06. At each charge DFT relaxed starting structures about the site. Where a first round of those gave a form of the wanted sort, with an even number of electrons, a learned potential proposed more. The lowest form of that sort was taken, which needn't be the lowest in the cell. Where hops were searched, it then settled, step by step, into any lower minimum that it reaches with its charge kept, either over less than 0.2 eV or, if that minimum is no hop away, by a way no higher than its lowest hop. The film wasn't annealed about it. No atom comes or goes, and charge 0 is the perfect film. At +2 two O are bonded, as a peroxide. The first starts lay within about 3.5 Å of the chosen O, and were followed wherever they relaxed to. At +1 one hole is trapped, within 4.2 Å of the chosen O, and may lie on other atoms. A single hole counts as trapped if two atoms have at least 0.45 of its spin in r²SCAN, by Hirshfeld's moments. r²SCAN tends to spread a hole, and to distort the film too little about it. It may find none where a hybrid would, and the hybrids' single points may bind one too weakly. That, or a missed form, would make the correlation energy U too low. So a hole was also relaxed in HSE06 directly, with the metals pushed back from one O near the defect, and the spin set there. It began from r²SCAN's lowest minimum, or from the form with no hole, and r²SCAN's starts may include its result. In \"HSE06, relaxed\", levels and comparisons between sites take the lower of the two forms, unless that hole went over 4.2 Å away. Where it's over 0.1 eV the lower, those comparisons leave out the other methods' values that involve this charge, as a film's means always do. They leave out those values in every method where HSE06's hole didn't stay at the defect, and r²SCAN's lies over 0.2 eV above one that spread or went elsewhere. A formation energy has the Fermi level at the same method's conduction edge and has Kumagai and Oba's correction for a charge's images. A level (q/q′) is the Fermi level at which those charges' lowest forms tie. Unless they say otherwise, levels are counted from the same method's conduction edge in the perfect cell, with its atoms at rest, so a positive one is in the band. The valence edge is that cell's highest filled level, and a level under it means that the holes would rather be in the band. Two charges' forms may lie at different places, and what is calculated from both then includes the energy of that move. A site that has no such form, as one that traps nothing, has no value. Two sites that lead to one form count once. The methods share their sites, so they can agree on a difference that is only the sites' scatter. At 30 sites of ten such defects in three compositions, r²SCAN's search was repeated with up to twice the starts and other random shakes. Of their 55 forms, 51 kept their energy within 0.05 eV. The other four differed by 0.3 to 0.5 eV (20 to 35% of r²SCAN's mean gap), two each way, so a search can miss a lower form. In cells four times as large, relaxed again in r²SCAN at the lower cutoff and with no new search, 55 formation energies moved by 0.13 eV, and 39 levels by 0.12 (root mean squares; both about 9% of that gap). Those of charged added O, of two holes and of two trapped electrons moved by up to 0.5. One lone hole spread further there. At the same structures, 16 r²SCAN levels differed in VASP by 0.04 eV, and 47 formation energies by 0.08 (root mean squares; 3 and 6% of that gap). From each method's conduction edge, 27 two-electron levels of added O, and of N, F or Cl in an O's place, lay on average 0.60 eV higher in r²SCAN than in the RPA with G₀W₀'s edge, and 0.42 higher in HSE06 (20 and 14% of G₀W₀'s gap). DD-PBE0's and HISS's differed from the RPA's by 2 and 4% of it (root mean squares). No energy or level of this defect in an amorphous film was compared with a measurement, so those and their trends with composition are unchecked. We found no sound measured energy of a peroxide of In, Ga or Zn. In crystals, the enthalpies of making Li₂O₂, SrO₂ and BaO₂ from their metals' oxides and O₂ were compared with measured ones, at 298 K and with r²SCAN's harmonic modes. HSE06's were too high by 0.29 eV for each added O (a root mean square; 49% of their size), which misses our bar of 0.2 eV, DD-PBE0's by 49%, HISS's by 41% and r²SCAN's by 27%. HSE06's changes between metals were off by 17% of the measured changes, within our bar of 50%. In crystalline β-Ga₂O₃ a spin resonance is put down to a hole that traps itself on one O, though that is disputed. r²SCAN's search found none there, which is a miss. HSE06's direct relaxation was added after that, and so doesn't count, but traps one, with its level 0.14 eV (3% of the gap) over the valence edge. HSE06's gap of amorphous InGaZnO₄ is 21% under measured ones, and DD-PBE0's and HISS's are 8 to 9% over."], "members": [{"member": "In:Ga:Zn = 5:1:3, cooled at 10 K/ps", "note": "Over 6 of 6 sites, with a standard error of about 0.06.", "r²SCAN": -0.08, "HSE06": 0.86, "DD-PBE0": 1.27, "HISS": 1.32, "HSE06, relaxed": 0.88}, {"member": "In:Ga:Zn = 5:1:6, cooled at 10 K/ps", "note": "Over 7 of 7 sites, with a standard error of about 0.04.", "r²SCAN": -0.18, "HSE06": 0.76, "DD-PBE0": 1.17, "HISS": 1.22, "HSE06, relaxed": 0.79}], "agreement": {"margin": 0.08, "all methods": {"on_each_member's_sign": {"agree": 0, "disagree": 1, "too_close_to_tell": 1}, "on_each_pair's_order": {"agree": 1, "disagree": 0}}, "HSE06 against r²SCAN": {"on_each_member's_sign": {"agree": 0, "disagree": 1, "too_close_to_tell": 1}, "on_each_pair's_order": {"agree": 1, "disagree": 0}, "mean_difference": 0.94, "mean_absolute_difference_as_percent_of_the_mean_size": 723.1, "mean_absolute_difference_in_changes_between_members_as_percent_of_their_mean_size": 0.0}, "DD-PBE0 against r²SCAN": {"on_each_member's_sign": {"agree": 0, "disagree": 1, "too_close_to_tell": 1}, "on_each_pair's_order": {"agree": 1, "disagree": 0}, "mean_difference": 1.35, "mean_absolute_difference_as_percent_of_the_mean_size": 1038.5, "mean_absolute_difference_in_changes_between_members_as_percent_of_their_mean_size": 0.0}, "HISS against r²SCAN": {"on_each_member's_sign": {"agree": 0, "disagree": 1, "too_close_to_tell": 1}, "on_each_pair's_order": {"agree": 1, "disagree": 0}, "mean_difference": 1.4, "mean_absolute_difference_as_percent_of_the_mean_size": 1076.9, "mean_absolute_difference_in_changes_between_members_as_percent_of_their_mean_size": 0.0}, "HSE06, relaxed against r²SCAN": {"on_each_member's_sign": {"agree": 0, "disagree": 1, "too_close_to_tell": 1}, "on_each_pair's_order": {"agree": 1, "disagree": 0}, "mean_difference": 0.965, "mean_absolute_difference_as_percent_of_the_mean_size": 742.3, "mean_absolute_difference_in_changes_between_members_as_percent_of_their_mean_size": 10.0}}}, {"quantity": "the mean over sites of the level (+2/+1) over the valence edge, in eV", "methods_and_checks": ["Plane-wave PAW DFT in our DFT code, in periodic amorphous cells of about 72 metal atoms that a learned potential quenched and r²SCAN relaxed. r²SCAN found the structures, and the hybrids are single points there. DD-PBE0 has 1/ε∞ of exact exchange, and HISS is a double range-separated hybrid. Each site is an O that was chosen for having the largest share of its cell's highest filled level in r²SCAN. \"HSE06, relaxed\" is no single point, but has each structure converged again in HSE06. At each charge DFT relaxed starting structures about the site. Where a first round of those gave a form of the wanted sort, with an even number of electrons, a learned potential proposed more. The lowest form of that sort was taken, which needn't be the lowest in the cell. Where hops were searched, it then settled, step by step, into any lower minimum that it reaches with its charge kept, either over less than 0.2 eV or, if that minimum is no hop away, by a way no higher than its lowest hop. The film wasn't annealed about it. No atom comes or goes, and charge 0 is the perfect film. At +2 two O are bonded, as a peroxide. The first starts lay within about 3.5 Å of the chosen O, and were followed wherever they relaxed to. At +1 one hole is trapped, within 4.2 Å of the chosen O, and may lie on other atoms. A single hole counts as trapped if two atoms have at least 0.45 of its spin in r²SCAN, by Hirshfeld's moments. r²SCAN tends to spread a hole, and to distort the film too little about it. It may find none where a hybrid would, and the hybrids' single points may bind one too weakly. That, or a missed form, would make the correlation energy U too low. So a hole was also relaxed in HSE06 directly, with the metals pushed back from one O near the defect, and the spin set there. It began from r²SCAN's lowest minimum, or from the form with no hole, and r²SCAN's starts may include its result. In \"HSE06, relaxed\", levels and comparisons between sites take the lower of the two forms, unless that hole went over 4.2 Å away. Where it's over 0.1 eV the lower, those comparisons leave out the other methods' values that involve this charge, as a film's means always do. They leave out those values in every method where HSE06's hole didn't stay at the defect, and r²SCAN's lies over 0.2 eV above one that spread or went elsewhere. A formation energy has the Fermi level at the same method's conduction edge and has Kumagai and Oba's correction for a charge's images. A level (q/q′) is the Fermi level at which those charges' lowest forms tie. Unless they say otherwise, levels are counted from the same method's conduction edge in the perfect cell, with its atoms at rest, so a positive one is in the band. The valence edge is that cell's highest filled level, and a level under it means that the holes would rather be in the band. Two charges' forms may lie at different places, and what is calculated from both then includes the energy of that move. A site that has no such form, as one that traps nothing, has no value. Two sites that lead to one form count once. The methods share their sites, so they can agree on a difference that is only the sites' scatter. At 30 sites of ten such defects in three compositions, r²SCAN's search was repeated with up to twice the starts and other random shakes. Of their 55 forms, 51 kept their energy within 0.05 eV. The other four differed by 0.3 to 0.5 eV (20 to 35% of r²SCAN's mean gap), two each way, so a search can miss a lower form. In cells four times as large, relaxed again in r²SCAN at the lower cutoff and with no new search, 55 formation energies moved by 0.13 eV, and 39 levels by 0.12 (root mean squares; both about 9% of that gap). Those of charged added O, of two holes and of two trapped electrons moved by up to 0.5. One lone hole spread further there. At the same structures, 16 r²SCAN levels differed in VASP by 0.04 eV, and 47 formation energies by 0.08 (root mean squares; 3 and 6% of that gap). From each method's conduction edge, 27 two-electron levels of added O, and of N, F or Cl in an O's place, lay on average 0.60 eV higher in r²SCAN than in the RPA with G₀W₀'s edge, and 0.42 higher in HSE06 (20 and 14% of G₀W₀'s gap). DD-PBE0's and HISS's differed from the RPA's by 2 and 4% of it (root mean squares). No energy or level of this defect in an amorphous film was compared with a measurement, so those and their trends with composition are unchecked. We found no sound measured energy of a peroxide of In, Ga or Zn. In crystals, the enthalpies of making Li₂O₂, SrO₂ and BaO₂ from their metals' oxides and O₂ were compared with measured ones, at 298 K and with r²SCAN's harmonic modes. HSE06's were too high by 0.29 eV for each added O (a root mean square; 49% of their size), which misses our bar of 0.2 eV, DD-PBE0's by 49%, HISS's by 41% and r²SCAN's by 27%. HSE06's changes between metals were off by 17% of the measured changes, within our bar of 50%. In crystalline β-Ga₂O₃ a spin resonance is put down to a hole that traps itself on one O, though that is disputed. r²SCAN's search found none there, which is a miss. HSE06's direct relaxation was added after that, and so doesn't count, but traps one, with its level 0.14 eV (3% of the gap) over the valence edge. HSE06's gap of amorphous InGaZnO₄ is 21% under measured ones, and DD-PBE0's and HISS's are 8 to 9% over."], "members": [{"member": "In:Ga:Zn = 5:1:3, cooled at 10 K/ps", "note": "Over 6 of 6 sites, with a standard error of about 0.10.", "HSE06, relaxed": 1.14}, {"member": "In:Ga:Zn = 5:1:6, cooled at 10 K/ps", "note": "Over 7 of 7 sites, with a standard error of about 0.06.", "HSE06, relaxed": 1.23}]}, {"quantity": "the mean over sites of the level (+1/0) over the valence edge, in eV", "methods_and_checks": ["Plane-wave PAW DFT in our DFT code, in periodic amorphous cells of about 72 metal atoms that a learned potential quenched and r²SCAN relaxed. r²SCAN found the structures, and the hybrids are single points there. DD-PBE0 has 1/ε∞ of exact exchange, and HISS is a double range-separated hybrid. Each site is an O that was chosen for having the largest share of its cell's highest filled level in r²SCAN. \"HSE06, relaxed\" is no single point, but has each structure converged again in HSE06. At each charge DFT relaxed starting structures about the site. Where a first round of those gave a form of the wanted sort, with an even number of electrons, a learned potential proposed more. The lowest form of that sort was taken, which needn't be the lowest in the cell. Where hops were searched, it then settled, step by step, into any lower minimum that it reaches with its charge kept, either over less than 0.2 eV or, if that minimum is no hop away, by a way no higher than its lowest hop. The film wasn't annealed about it. No atom comes or goes, and charge 0 is the perfect film. At +2 two O are bonded, as a peroxide. The first starts lay within about 3.5 Å of the chosen O, and were followed wherever they relaxed to. At +1 one hole is trapped, within 4.2 Å of the chosen O, and may lie on other atoms. A single hole counts as trapped if two atoms have at least 0.45 of its spin in r²SCAN, by Hirshfeld's moments. r²SCAN tends to spread a hole, and to distort the film too little about it. It may find none where a hybrid would, and the hybrids' single points may bind one too weakly. That, or a missed form, would make the correlation energy U too low. So a hole was also relaxed in HSE06 directly, with the metals pushed back from one O near the defect, and the spin set there. It began from r²SCAN's lowest minimum, or from the form with no hole, and r²SCAN's starts may include its result. In \"HSE06, relaxed\", levels and comparisons between sites take the lower of the two forms, unless that hole went over 4.2 Å away. Where it's over 0.1 eV the lower, those comparisons leave out the other methods' values that involve this charge, as a film's means always do. They leave out those values in every method where HSE06's hole didn't stay at the defect, and r²SCAN's lies over 0.2 eV above one that spread or went elsewhere. A formation energy has the Fermi level at the same method's conduction edge and has Kumagai and Oba's correction for a charge's images. A level (q/q′) is the Fermi level at which those charges' lowest forms tie. Unless they say otherwise, levels are counted from the same method's conduction edge in the perfect cell, with its atoms at rest, so a positive one is in the band. The valence edge is that cell's highest filled level, and a level under it means that the holes would rather be in the band. Two charges' forms may lie at different places, and what is calculated from both then includes the energy of that move. A site that has no such form, as one that traps nothing, has no value. Two sites that lead to one form count once. The methods share their sites, so they can agree on a difference that is only the sites' scatter. At 30 sites of ten such defects in three compositions, r²SCAN's search was repeated with up to twice the starts and other random shakes. Of their 55 forms, 51 kept their energy within 0.05 eV. The other four differed by 0.3 to 0.5 eV (20 to 35% of r²SCAN's mean gap), two each way, so a search can miss a lower form. In cells four times as large, relaxed again in r²SCAN at the lower cutoff and with no new search, 55 formation energies moved by 0.13 eV, and 39 levels by 0.12 (root mean squares; both about 9% of that gap). Those of charged added O, of two holes and of two trapped electrons moved by up to 0.5. One lone hole spread further there. At the same structures, 16 r²SCAN levels differed in VASP by 0.04 eV, and 47 formation energies by 0.08 (root mean squares; 3 and 6% of that gap). From each method's conduction edge, 27 two-electron levels of added O, and of N, F or Cl in an O's place, lay on average 0.60 eV higher in r²SCAN than in the RPA with G₀W₀'s edge, and 0.42 higher in HSE06 (20 and 14% of G₀W₀'s gap). DD-PBE0's and HISS's differed from the RPA's by 2 and 4% of it (root mean squares). No energy or level of this defect in an amorphous film was compared with a measurement, so those and their trends with composition are unchecked. We found no sound measured energy of a peroxide of In, Ga or Zn. In crystals, the enthalpies of making Li₂O₂, SrO₂ and BaO₂ from their metals' oxides and O₂ were compared with measured ones, at 298 K and with r²SCAN's harmonic modes. HSE06's were too high by 0.29 eV for each added O (a root mean square; 49% of their size), which misses our bar of 0.2 eV, DD-PBE0's by 49%, HISS's by 41% and r²SCAN's by 27%. HSE06's changes between metals were off by 17% of the measured changes, within our bar of 50%. In crystalline β-Ga₂O₃ a spin resonance is put down to a hole that traps itself on one O, though that is disputed. r²SCAN's search found none there, which is a miss. HSE06's direct relaxation was added after that, and so doesn't count, but traps one, with its level 0.14 eV (3% of the gap) over the valence edge. HSE06's gap of amorphous InGaZnO₄ is 21% under measured ones, and DD-PBE0's and HISS's are 8 to 9% over."], "members": [{"member": "In:Ga:Zn = 5:1:3, cooled at 10 K/ps", "note": "Over 6 of 6 sites, with a standard error of about 0.09.", "HSE06, relaxed": 0.61}, {"member": "In:Ga:Zn = 5:1:6, cooled at 10 K/ps", "note": "Over 7 of 7 sites, with a standard error of about 0.06.", "HSE06, relaxed": 0.35}]}, {"quantity": "the mean over sites of the correlation energy U, which is the second electron's level less the first's, in eV", "methods_and_checks": ["Plane-wave PAW DFT in our DFT code, in periodic amorphous cells of about 72 metal atoms that a learned potential quenched and r²SCAN relaxed. r²SCAN found the structures, and the hybrids are single points there. DD-PBE0 has 1/ε∞ of exact exchange, and HISS is a double range-separated hybrid. Each site is an O that was chosen for having the largest share of its cell's highest filled level in r²SCAN. \"HSE06, relaxed\" is no single point, but has each structure converged again in HSE06. At each charge DFT relaxed starting structures about the site. Where a first round of those gave a form of the wanted sort, with an even number of electrons, a learned potential proposed more. The lowest form of that sort was taken, which needn't be the lowest in the cell. Where hops were searched, it then settled, step by step, into any lower minimum that it reaches with its charge kept, either over less than 0.2 eV or, if that minimum is no hop away, by a way no higher than its lowest hop. The film wasn't annealed about it. No atom comes or goes, and charge 0 is the perfect film. At +2 two O are bonded, as a peroxide. The first starts lay within about 3.5 Å of the chosen O, and were followed wherever they relaxed to. At +1 one hole is trapped, within 4.2 Å of the chosen O, and may lie on other atoms. A single hole counts as trapped if two atoms have at least 0.45 of its spin in r²SCAN, by Hirshfeld's moments. r²SCAN tends to spread a hole, and to distort the film too little about it. It may find none where a hybrid would, and the hybrids' single points may bind one too weakly. That, or a missed form, would make the correlation energy U too low. So a hole was also relaxed in HSE06 directly, with the metals pushed back from one O near the defect, and the spin set there. It began from r²SCAN's lowest minimum, or from the form with no hole, and r²SCAN's starts may include its result. In \"HSE06, relaxed\", levels and comparisons between sites take the lower of the two forms, unless that hole went over 4.2 Å away. Where it's over 0.1 eV the lower, those comparisons leave out the other methods' values that involve this charge, as a film's means always do. They leave out those values in every method where HSE06's hole didn't stay at the defect, and r²SCAN's lies over 0.2 eV above one that spread or went elsewhere. A formation energy has the Fermi level at the same method's conduction edge and has Kumagai and Oba's correction for a charge's images. A level (q/q′) is the Fermi level at which those charges' lowest forms tie. Unless they say otherwise, levels are counted from the same method's conduction edge in the perfect cell, with its atoms at rest, so a positive one is in the band. The valence edge is that cell's highest filled level, and a level under it means that the holes would rather be in the band. Two charges' forms may lie at different places, and what is calculated from both then includes the energy of that move. A site that has no such form, as one that traps nothing, has no value. Two sites that lead to one form count once. The methods share their sites, so they can agree on a difference that is only the sites' scatter. At 30 sites of ten such defects in three compositions, r²SCAN's search was repeated with up to twice the starts and other random shakes. Of their 55 forms, 51 kept their energy within 0.05 eV. The other four differed by 0.3 to 0.5 eV (20 to 35% of r²SCAN's mean gap), two each way, so a search can miss a lower form. In cells four times as large, relaxed again in r²SCAN at the lower cutoff and with no new search, 55 formation energies moved by 0.13 eV, and 39 levels by 0.12 (root mean squares; both about 9% of that gap). Those of charged added O, of two holes and of two trapped electrons moved by up to 0.5. One lone hole spread further there. At the same structures, 16 r²SCAN levels differed in VASP by 0.04 eV, and 47 formation energies by 0.08 (root mean squares; 3 and 6% of that gap). From each method's conduction edge, 27 two-electron levels of added O, and of N, F or Cl in an O's place, lay on average 0.60 eV higher in r²SCAN than in the RPA with G₀W₀'s edge, and 0.42 higher in HSE06 (20 and 14% of G₀W₀'s gap). DD-PBE0's and HISS's differed from the RPA's by 2 and 4% of it (root mean squares). No energy or level of this defect in an amorphous film was compared with a measurement, so those and their trends with composition are unchecked. We found no sound measured energy of a peroxide of In, Ga or Zn. In crystals, the enthalpies of making Li₂O₂, SrO₂ and BaO₂ from their metals' oxides and O₂ were compared with measured ones, at 298 K and with r²SCAN's harmonic modes. HSE06's were too high by 0.29 eV for each added O (a root mean square; 49% of their size), which misses our bar of 0.2 eV, DD-PBE0's by 49%, HISS's by 41% and r²SCAN's by 27%. HSE06's changes between metals were off by 17% of the measured changes, within our bar of 50%. In crystalline β-Ga₂O₃ a spin resonance is put down to a hole that traps itself on one O, though that is disputed. r²SCAN's search found none there, which is a miss. HSE06's direct relaxation was added after that, and so doesn't count, but traps one, with its level 0.14 eV (3% of the gap) over the valence edge. HSE06's gap of amorphous InGaZnO₄ is 21% under measured ones, and DD-PBE0's and HISS's are 8 to 9% over."], "members": [{"member": "In:Ga:Zn = 5:1:3, cooled at 10 K/ps", "note": "Over 6 of 6 sites, with a standard error of about 0.15.", "HSE06, relaxed": -0.53}, {"member": "In:Ga:Zn = 5:1:6, cooled at 10 K/ps", "note": "Over 7 of 7 sites, with a standard error of about 0.09.", "HSE06, relaxed": -0.88}]}, {"quantity": "the mean over sites of the formation energy at charge +2, in eV", "methods_and_checks": ["Plane-wave PAW DFT in our DFT code, in periodic amorphous cells of about 72 metal atoms that a learned potential quenched and r²SCAN relaxed. r²SCAN found the structures, and the hybrids are single points there. DD-PBE0 has 1/ε∞ of exact exchange, and HISS is a double range-separated hybrid. Each site is an O that was chosen for having the largest share of its cell's highest filled level in r²SCAN. \"HSE06, relaxed\" is no single point, but has each structure converged again in HSE06. At each charge DFT relaxed starting structures about the site. Where a first round of those gave a form of the wanted sort, with an even number of electrons, a learned potential proposed more. The lowest form of that sort was taken, which needn't be the lowest in the cell. Where hops were searched, it then settled, step by step, into any lower minimum that it reaches with its charge kept, either over less than 0.2 eV or, if that minimum is no hop away, by a way no higher than its lowest hop. The film wasn't annealed about it. No atom comes or goes, and charge 0 is the perfect film. At +2 two O are bonded, as a peroxide. The first starts lay within about 3.5 Å of the chosen O, and were followed wherever they relaxed to. At +1 one hole is trapped, within 4.2 Å of the chosen O, and may lie on other atoms. A single hole counts as trapped if two atoms have at least 0.45 of its spin in r²SCAN, by Hirshfeld's moments. r²SCAN tends to spread a hole, and to distort the film too little about it. It may find none where a hybrid would, and the hybrids' single points may bind one too weakly. That, or a missed form, would make the correlation energy U too low. So a hole was also relaxed in HSE06 directly, with the metals pushed back from one O near the defect, and the spin set there. It began from r²SCAN's lowest minimum, or from the form with no hole, and r²SCAN's starts may include its result. In \"HSE06, relaxed\", levels and comparisons between sites take the lower of the two forms, unless that hole went over 4.2 Å away. Where it's over 0.1 eV the lower, those comparisons leave out the other methods' values that involve this charge, as a film's means always do. They leave out those values in every method where HSE06's hole didn't stay at the defect, and r²SCAN's lies over 0.2 eV above one that spread or went elsewhere. A formation energy has the Fermi level at the same method's conduction edge and has Kumagai and Oba's correction for a charge's images. A level (q/q′) is the Fermi level at which those charges' lowest forms tie. Unless they say otherwise, levels are counted from the same method's conduction edge in the perfect cell, with its atoms at rest, so a positive one is in the band. The valence edge is that cell's highest filled level, and a level under it means that the holes would rather be in the band. Two charges' forms may lie at different places, and what is calculated from both then includes the energy of that move. A site that has no such form, as one that traps nothing, has no value. Two sites that lead to one form count once. The methods share their sites, so they can agree on a difference that is only the sites' scatter. At 30 sites of ten such defects in three compositions, r²SCAN's search was repeated with up to twice the starts and other random shakes. Of their 55 forms, 51 kept their energy within 0.05 eV. The other four differed by 0.3 to 0.5 eV (20 to 35% of r²SCAN's mean gap), two each way, so a search can miss a lower form. In cells four times as large, relaxed again in r²SCAN at the lower cutoff and with no new search, 55 formation energies moved by 0.13 eV, and 39 levels by 0.12 (root mean squares; both about 9% of that gap). Those of charged added O, of two holes and of two trapped electrons moved by up to 0.5. One lone hole spread further there. At the same structures, 16 r²SCAN levels differed in VASP by 0.04 eV, and 47 formation energies by 0.08 (root mean squares; 3 and 6% of that gap). From each method's conduction edge, 27 two-electron levels of added O, and of N, F or Cl in an O's place, lay on average 0.60 eV higher in r²SCAN than in the RPA with G₀W₀'s edge, and 0.42 higher in HSE06 (20 and 14% of G₀W₀'s gap). DD-PBE0's and HISS's differed from the RPA's by 2 and 4% of it (root mean squares). No energy or level of this defect in an amorphous film was compared with a measurement, so those and their trends with composition are unchecked. We found no sound measured energy of a peroxide of In, Ga or Zn. In crystals, the enthalpies of making Li₂O₂, SrO₂ and BaO₂ from their metals' oxides and O₂ were compared with measured ones, at 298 K and with r²SCAN's harmonic modes. HSE06's were too high by 0.29 eV for each added O (a root mean square; 49% of their size), which misses our bar of 0.2 eV, DD-PBE0's by 49%, HISS's by 41% and r²SCAN's by 27%. HSE06's changes between metals were off by 17% of the measured changes, within our bar of 50%. In crystalline β-Ga₂O₃ a spin resonance is put down to a hole that traps itself on one O, though that is disputed. r²SCAN's search found none there, which is a miss. HSE06's direct relaxation was added after that, and so doesn't count, but traps one, with its level 0.14 eV (3% of the gap) over the valence edge. HSE06's gap of amorphous InGaZnO₄ is 21% under measured ones, and DD-PBE0's and HISS's are 8 to 9% over."], "members": [{"member": "In:Ga:Zn = 5:1:3, cooled at 10 K/ps", "note": "Over 6 of 6 sites, with a standard error of about 0.11.", "r²SCAN": 2.24, "HSE06": 2.49, "DD-PBE0": 3.14, "HISS": 3.39, "HSE06, relaxed": 2.57}, {"member": "In:Ga:Zn = 5:1:6, cooled at 10 K/ps", "note": "Over 7 of 7 sites, with a standard error of about 0.10.", "r²SCAN": 2.51, "HSE06": 2.81, "DD-PBE0": 3.47, "HISS": 3.66, "HSE06, relaxed": 2.85}], "agreement": {"margin": 0.15, "all methods": {"on_each_member's_sign": {"agree": 2, "disagree": 0}, "on_each_pair's_order": {"agree": 1, "disagree": 0}}, "HSE06 against r²SCAN": {"on_each_member's_sign": {"agree": 2, "disagree": 0}, "on_each_pair's_order": {"agree": 1, "disagree": 0}, "mean_difference": 0.275, "mean_absolute_difference_as_percent_of_the_mean_size": 11.6, "mean_absolute_difference_in_changes_between_members_as_percent_of_their_mean_size": 18.5}, "DD-PBE0 against r²SCAN": {"on_each_member's_sign": {"agree": 2, "disagree": 0}, "on_each_pair's_order": {"agree": 1, "disagree": 0}, "mean_difference": 0.93, "mean_absolute_difference_as_percent_of_the_mean_size": 39.2, "mean_absolute_difference_in_changes_between_members_as_percent_of_their_mean_size": 22.2}, "HISS against r²SCAN": {"on_each_member's_sign": {"agree": 2, "disagree": 0}, "on_each_pair's_order": {"agree": 1, "disagree": 0}, "mean_difference": 1.15, "mean_absolute_difference_as_percent_of_the_mean_size": 48.4, "mean_absolute_difference_in_changes_between_members_as_percent_of_their_mean_size": 0.0}, "HSE06, relaxed against r²SCAN": {"on_each_member's_sign": {"agree": 2, "disagree": 0}, "on_each_pair's_order": {"agree": 1, "disagree": 0}, "mean_difference": 0.335, "mean_absolute_difference_as_percent_of_the_mean_size": 14.1, "mean_absolute_difference_in_changes_between_members_as_percent_of_their_mean_size": 3.7}}}, {"quantity": "the mean over sites of the formation energy at charge +1, in eV", "methods_and_checks": ["Plane-wave PAW DFT in our DFT code, in periodic amorphous cells of about 72 metal atoms that a learned potential quenched and r²SCAN relaxed. r²SCAN found the structures, and the hybrids are single points there. DD-PBE0 has 1/ε∞ of exact exchange, and HISS is a double range-separated hybrid. Each site is an O that was chosen for having the largest share of its cell's highest filled level in r²SCAN. \"HSE06, relaxed\" is no single point, but has each structure converged again in HSE06. At each charge DFT relaxed starting structures about the site. Where a first round of those gave a form of the wanted sort, with an even number of electrons, a learned potential proposed more. The lowest form of that sort was taken, which needn't be the lowest in the cell. Where hops were searched, it then settled, step by step, into any lower minimum that it reaches with its charge kept, either over less than 0.2 eV or, if that minimum is no hop away, by a way no higher than its lowest hop. The film wasn't annealed about it. No atom comes or goes, and charge 0 is the perfect film. At +2 two O are bonded, as a peroxide. The first starts lay within about 3.5 Å of the chosen O, and were followed wherever they relaxed to. At +1 one hole is trapped, within 4.2 Å of the chosen O, and may lie on other atoms. A single hole counts as trapped if two atoms have at least 0.45 of its spin in r²SCAN, by Hirshfeld's moments. r²SCAN tends to spread a hole, and to distort the film too little about it. It may find none where a hybrid would, and the hybrids' single points may bind one too weakly. That, or a missed form, would make the correlation energy U too low. So a hole was also relaxed in HSE06 directly, with the metals pushed back from one O near the defect, and the spin set there. It began from r²SCAN's lowest minimum, or from the form with no hole, and r²SCAN's starts may include its result. In \"HSE06, relaxed\", levels and comparisons between sites take the lower of the two forms, unless that hole went over 4.2 Å away. Where it's over 0.1 eV the lower, those comparisons leave out the other methods' values that involve this charge, as a film's means always do. They leave out those values in every method where HSE06's hole didn't stay at the defect, and r²SCAN's lies over 0.2 eV above one that spread or went elsewhere. A formation energy has the Fermi level at the same method's conduction edge and has Kumagai and Oba's correction for a charge's images. A level (q/q′) is the Fermi level at which those charges' lowest forms tie. Unless they say otherwise, levels are counted from the same method's conduction edge in the perfect cell, with its atoms at rest, so a positive one is in the band. The valence edge is that cell's highest filled level, and a level under it means that the holes would rather be in the band. Two charges' forms may lie at different places, and what is calculated from both then includes the energy of that move. A site that has no such form, as one that traps nothing, has no value. Two sites that lead to one form count once. The methods share their sites, so they can agree on a difference that is only the sites' scatter. At 30 sites of ten such defects in three compositions, r²SCAN's search was repeated with up to twice the starts and other random shakes. Of their 55 forms, 51 kept their energy within 0.05 eV. The other four differed by 0.3 to 0.5 eV (20 to 35% of r²SCAN's mean gap), two each way, so a search can miss a lower form. In cells four times as large, relaxed again in r²SCAN at the lower cutoff and with no new search, 55 formation energies moved by 0.13 eV, and 39 levels by 0.12 (root mean squares; both about 9% of that gap). Those of charged added O, of two holes and of two trapped electrons moved by up to 0.5. One lone hole spread further there. At the same structures, 16 r²SCAN levels differed in VASP by 0.04 eV, and 47 formation energies by 0.08 (root mean squares; 3 and 6% of that gap). From each method's conduction edge, 27 two-electron levels of added O, and of N, F or Cl in an O's place, lay on average 0.60 eV higher in r²SCAN than in the RPA with G₀W₀'s edge, and 0.42 higher in HSE06 (20 and 14% of G₀W₀'s gap). DD-PBE0's and HISS's differed from the RPA's by 2 and 4% of it (root mean squares). No energy or level of this defect in an amorphous film was compared with a measurement, so those and their trends with composition are unchecked. We found no sound measured energy of a peroxide of In, Ga or Zn. In crystals, the enthalpies of making Li₂O₂, SrO₂ and BaO₂ from their metals' oxides and O₂ were compared with measured ones, at 298 K and with r²SCAN's harmonic modes. HSE06's were too high by 0.29 eV for each added O (a root mean square; 49% of their size), which misses our bar of 0.2 eV, DD-PBE0's by 49%, HISS's by 41% and r²SCAN's by 27%. HSE06's changes between metals were off by 17% of the measured changes, within our bar of 50%. In crystalline β-Ga₂O₃ a spin resonance is put down to a hole that traps itself on one O, though that is disputed. r²SCAN's search found none there, which is a miss. HSE06's direct relaxation was added after that, and so doesn't count, but traps one, with its level 0.14 eV (3% of the gap) over the valence edge. HSE06's gap of amorphous InGaZnO₄ is 21% under measured ones, and DD-PBE0's and HISS's are 8 to 9% over."], "members": [{"member": "In:Ga:Zn = 5:1:3, cooled at 10 K/ps", "note": "Over 6 of 6 sites, with a standard error of about 0.11.", "HSE06, relaxed": 1.55}, {"member": "In:Ga:Zn = 5:1:6, cooled at 10 K/ps", "note": "Over 7 of 7 sites, with a standard error of about 0.07.", "HSE06, relaxed": 1.86}]}]}